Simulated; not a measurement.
{"formula": "Ti3IrS6", "space_group": "R-3", "property": "Mössbauer parameters", "of": {"nucleus": "193Ir"}, "method": {"name": "r²SCAN", "program": "dft", "known_error": "These runs use's own PAW data, which differ from the ground state's."}, "notes": ["Spin–orbit coupling is left out, which can move the gradients at and beside Ir. In our tests it moved some heavy elements' by next to nothing, and Bi's in Bi₂Se₃ by over half."], "structure": {"cell": {"a": 5.885, "c": 17.139}, "sites": [["Ti", "3a", 0, 0, 0], ["Ti", "6c", 0, 0, 0.3286], ["Ir", "3b", 0, 0, 0.5], ["S", "18f", 0.0016, 0.3386, 0.2487]], "relaxed_in": "r²SCAN", "starting_structure": "a calculated one from the Alexandria database"}, "values": {"sites": {"Ir": {"isomer_shift_mm_per_s": -1.56, "quadrupole_splitting_mm_per_s": 0.24, "Vzz_1e21_V_per_m2": 1.56, "asymmetry": 0, "Vzz_axis": "along c"}}}, "ground_state": {"method": "r²SCAN", "program": "dft", "energy_above_hull_meV_per_atom": 20, "magnetic_order": "none"}, "notes_on_the_results": {"notes": ["The parameters are for atoms at rest. Velocities are for the γ ray of 73 keV. The splitting has the sign of eQVzz, for the ground level's tabulated quadrupole moment Q of +751 mb (Stone, IAEA, INDC(NDS)-0833, 2021).", "By Löwdin's projections in the DFT code, Ir's d orbitals hold 7.89 electrons, and dxy + dx²−y² − (dxz + dyz)/2 − dz² is +0.11, with z along the axis of Vzz. These counts move charge from anions to cations, so they compare only between sites with like neighbours, and to about 0.03 electron. A positive imbalance makes Vzz more positive, but uneven p orbitals, which aren't counted, often outweigh it.", "The isomer shift is against Ir metal, from the density at the nucleus by a straight line that is fitted to the measured shifts of 7 sites. So few sites make the known error itself unsure, and five of them are complex ions, which we calculated in salts of our own choice."]}, "run_times": {"this_property": ["r²SCAN single point with electric field gradients (10 atoms, 14×14×14 k-mesh): 98 s on 4 vCPUs (Intel Xeon).", "r²SCAN single point with electric field gradients on a coarser k-mesh as a check (10 atoms, 11×11×11 k-mesh): 31 s on 4 vCPUs (Intel Xeon).", "r²SCAN single point (10 atoms, 648 k-points): 11 s on 16 vCPUs (AMD EPYC).", "Together these used 12 vCPU-minutes."]}}